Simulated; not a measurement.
{"formula": "SrEu2V2O8", "space_group": "R-3m", "property": "relaxed structure and formation energy", "method": {"name": "r²SCAN", "program": "dft", "known_error": "On oxides and halides in our tests, it missed measured formation enthalpies by 0.07 eV per atom and volumes by 1% on average. Its competing phases and elements may have used any of our builds. Put on one zero, their energies agreed within 0.13 meV per atom in nine of ten, but about one magnetic run in fifty ended in another state."}, "notes": ["A learned potential took the relaxation's first steps, and DFT finished it. No distortion of lower symmetry was looked for, except any that an order of spins or orbitals brings, so the crystal may be unstable against one.", "The hull is built from a list of measured and predicted phases of these elements, in the same method. Most of those were relaxed by a learned potential and then loosely by DFT, which in a few left the potential's cell as it was.", "In our tests the cohesive energies of 22 transition metals missed by 0.4 eV per atom on average, and a compound carries its elements' errors in proportion.", "A label such as O1 counts that element's sites, in the structure's order.", "Our list of phases has no other structure of this formula, so none was compared.", "r²SCAN can make the volume of a compound of divalent Eu 5% too small.", "r²SCAN can choose the wrong magnetic order, or give one to a crystal that really has none."], "structure": {"cell": {"a": 5.578, "c": 19.855}, "sites": [["Sr", "3a", 0, 0, 0], ["Eu", "6c", 0, 0, 0.2011], ["V", "6c", 0, 0, 0.4064], ["O", "6c", 0, 0, 0.3206], ["O", "18h", 0.166, 0.834, 0.1028]], "relaxed_in": "r²SCAN", "before_relaxation": {"source": "a calculated one from the Open Quantum Materials Database", "space_group": "R-3m", "cell": {"a": 5.469, "c": 19.756}, "sites": [["Sr", "3a", 0, 0, 0], ["Eu", "6c", 0, 0, 0.2007], ["V", "6c", 0, 0, 0.4065], ["O", "6c", 0, 0, 0.3192], ["O", "18h", 0.1632, 0.8368, 0.1042]]}}, "values": {"formation_energy_eV_per_atom": -3.114, "energy_above_hull_meV_per_atom": 12, "cohesive_energy_eV_per_atom": 6.06, "band_gap_eV": 0.34, "gap_is_direct": false, "least_direct_gap_eV": 0.39, "density_g_per_cm3": 5.79, "volume_Å3_per_atom": 13.72, "magnetic_order": "ferromagnetic", "kind_of_order_is_decided_in_this_method": true, "net_moment_μB_per_formula_unit": 14.0, "dimensions_of_bonding": 3, "is_polar": false, "nearest_neighbours_Å": {"V–O": 1.7, "Eu–O": 2.37, "Sr–O": 2.6}, "neighbours": {"Sr": "12 O (6 at 2.60 and 6 at 3.23 Å) [distorted SrO₁₂ icosahedron]", "Eu": "10 O (1 at 2.37, 3 at 2.53 and 6 at 2.85 Å)", "V": "4 O (1 at 1.70 and 3 at 1.72 Å) [VO₄ tetrahedron]", "O1": "1 V at 1.70 Å, 1 Eu at 2.37 Å and 3 Sr at 3.23 Å", "O2": "1 V at 1.72 Å, 3 Eu (1 at 2.53 and 2 at 2.85 Å) and 1 Sr at 2.60 Å"}, "shortest_distances_of_other_pairs_Å": {"Eu–V": 3.43, "Eu–Eu": 3.5, "Sr–V": 3.53, "V–V": 3.72, "Sr–Eu": 3.99}, "lowest_mixture_of_other_formulas": [{"formula": "Eu2VO5", "space_group": "C2/c", "share_of_atoms": 0.41, "formation_energy_eV_per_atom": -3.15, "structure_is_by_analogy": true}, {"formula": "Sr3V2O8", "space_group": "R-3m", "share_of_atoms": 0.333, "formation_energy_eV_per_atom": -3.125, "structure_is_from": "the Materials Project"}, {"formula": "EuVO3", "space_group": "Pnma", "share_of_atoms": 0.256, "formation_energy_eV_per_atom": -3.09, "structure_is_from": "the Materials Project"}], "energy_above_that_mixture_meV_per_atom": 12}, "notes_on_the_results": {"notes": ["Through its 12 O, Sr shares faces with 8 Eu, and edges with 6 Sr and 6 V. Through its 10 O, Eu shares faces with 4 Sr and 3 Eu, edges with 3 V, and corners with 6 Eu and 4 V. Through its 4 O, V shares edges with 3 Sr and 3 Eu, and corners with 4 Eu.", "The formation energy is relative to fcc Sr (ferromagnetic in r²SCAN, unlike the real metal; the moments lower that metal by about 8 meV per Sr atom), distorted bcc Eu (antiferromagnetic in r²SCAN), bcc V and O₂ molecules.", "The band gap is indirect, from a point near k = (0, 0.29, 1.44) to the zone-boundary point k = (0.5, 0, 0.5). Both edges of the gap belong to the majority spin. The least direct gap within one spin lies at the zone-boundary point k = (0.5, 0, 0.5). r²SCAN puts europium's filled 4f states too high, so the real gap may be much wider than r²SCAN's. Here k is in the reciprocal axes of the conventional cell."]}, "run_times": {"relaxation_and_ground_state": ["The learned potential PET-OMat, first guess at the structure, which DFT may not use (13 atoms): 8 s on 4 vCPUs (Intel Xeon).", "r²SCAN single point, 11 runs (spin-polarised): from 8 s (13 atoms, 4×4×4 k-mesh) to 34 s (13 atoms, 256 k-points) on 4 vCPUs (Intel Xeon), summing to 3.4 min.", "r²SCAN single point, 6 runs (spin-polarised): from 6 s (26 atoms, 64 k-points, light settings) to 38 s (52 atoms, 64 k-points, light settings) on 16 vCPUs, summing to 95 s.", "r²SCAN relaxation (13 atoms, 100 k-points, spin-polarised, 6 steps): 10 s on 16 vCPUs (Intel Xeon).", "r²SCAN single point with band energies, 3 runs (13 atoms, 242 k-points, spin-polarised): from 8 s (bands at 31 k-points) to 26 s (bands at 92 k-points) on 16 vCPUs, summing to 44 s.", "Together these used 54 vCPU-minutes."]}}